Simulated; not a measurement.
{"formula": "Na2MnTi2Se6", "space_group": "C2/m", "property": "electric field gradients and quadrupole couplings", "method": {"name": "r²SCAN", "program": "dft", "known_error": "In our tests on 74 crystals, none a known magnet or with a U, 83 quadrupole couplings lay typically 10% from the measured ones, but small ones can be far off, and in four salts with nearly degenerate d orbitals Fe's Mössbauer splittings were mostly 1.6 to 3 times too large."}, "notes": ["The gradients are for atoms at rest. Vzz is the tensor's principal value of largest size. A coupling is the size of eQVzz/h, for the isotope's tabulated quadrupole moment Q (Stone, IAEA, INDC(NDS)-0833, 2021). A site's number counts its element's sites in the structure's order.", "The gradients are those of the magnetic state, whose order, uneven filling of the orbitals or slight distortion can give a site a gradient or an asymmetry that the structure's symmetry forbids. Where it makes a site's atoms differ, the largest is given. An NQR line leaves out the hyperfine field of that order, which would split it.", "The remaining notes are on the crystal's structure and ground state.", "r²SCAN can choose the wrong magnetic order, or give one to a crystal that really has none."], "caution": "Some of these results are doubtful; see the notes after them.", "values": {"sites": {"Na": {"Vzz_1e21_V_per_m2": -0.33, "asymmetry": 0.12, "Vzz_axis": "at 43° to its shortest bond (to Se)", "isotope": "23Na", "quadrupole_coupling_size_MHz": 0.83, "highest_NQR_line_MHz": 0.416}, "Mn": {"Vzz_1e21_V_per_m2": -0.74, "asymmetry": 0.87, "isotope": "55Mn", "quadrupole_coupling_size_MHz": 5.91, "highest_NQR_line_MHz": 1.6}, "Ti": {"Vzz_1e21_V_per_m2": -0.9, "asymmetry": 0.37, "isotope": "49Ti", "quadrupole_coupling_size_MHz": 5.39, "highest_NQR_line_MHz": 1.14}, "Se1": {"Vzz_1e21_V_per_m2": 2.62, "asymmetry": 0.65}, "Se2": {"Vzz_1e21_V_per_m2": -1.95, "asymmetry": 0.69}}}, "structure": {"cell": {"a": 6.444, "b": 11.285, "c": 7.296, "beta": 106.88}, "sites": [["Na", "4g", 0, 0.162, 0], ["Mn", "2c", 0, 0, 0.5], ["Ti", "4h", 0, 0.3324, 0.5], ["Se", "4i", 0.2768, 0, 0.2916], ["Se", "8j", 0.241, 0.1726, 0.7096]], "relaxed_in": "r²SCAN", "starting_structure": "a calculated one from the Alexandria database"}, "ground_state": {"method": "r²SCAN", "program": "dft", "energy_above_hull_meV_per_atom": 1, "magnetic_order": "ferromagnetic"}, "notes_on_the_results": {"notes": ["Where the asymmetry is near 1, Vzz's sign and axis say little.", "The remaining notes are on the crystal's structure and ground state.", "Without a U, the gap in r²SCAN of a compound with moments on an open d shell can be several times too narrow."]}, "run_times": {"this_property": ["r²SCAN single point with electric field gradients (11 atoms, 180 k-points, spin-polarised): 41 s on 16 vCPUs (Intel Xeon)."]}}